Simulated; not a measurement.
{"formula": "Na2Mg2NiH6", "space_group": "Pnma", "property": "self-trapping of a carrier as a small polaron", "of": {"carrier": "electron"}, "method": {"name": "r²SCAN supercell at one k-point, searched from several distortions in PBEsol, with the carrier's self-interaction avoided by taking its energy from an orbital of the distorted, neutral cell and its forces from a run with a twentieth of it", "program": "VASP 6.6.1, with our DFT code for the permittivities", "known_error": "In 34 cases in oxides and halides, of which only three were free holes, it agreed with measurement on whether a carrier traps itself."}, "notes": ["Only a few of the crystal's bonds and sites were distorted, so a trap elsewhere isn't ruled out.", "The remaining notes are on the crystal's structure and ground state.", "The gap in r²SCAN is typically 20 to 30% too narrow, by our tests."], "structure": {"cell": {"a": 11.311, "b": 8.36, "c": 5.345}, "sites": [["Na", "4c", 0.1063, 0.25, 0.0447], ["Na", "4c", 0.3287, 0.25, 0.5648], ["Mg", "8d", 0.1272, 0.5077, 0.5635], ["Ni", "4c", 0.4998, 0.25, 0.9443], ["H", "4c", 0.132, 0.25, 0.4731], ["H", "4c", 0.4088, 0.25, 0.1653], ["H", "8d", 0.0217, 0.6035, 0.2664], ["H", "8d", 0.2234, 0.4843, 0.8711]], "relaxed_in": "r²SCAN", "starting_structure": "a measured one from the Crystallography Open Database"}, "values": {"trapping_energy_eV": 0.0}, "ground_state": {"method": "r²SCAN", "program": "our DFT code", "energy_above_hull_meV_per_atom": 0, "magnetic_order": "none"}, "notes_on_the_results": {"notes": ["The supercell has 88 atoms, and its images lie 9.9 Å apart. In that cell, at one mean-value k-point, away from Γ, VASP relaxed three starting distortions with PBEsol, in which none bound the electron, and then the likeliest of them with r²SCAN. In r²SCAN, at that k-point, the undistorted cell's lowest empty orbital is 56% on Ni, 27% on Na, 9% on H and 9% on Mg, counting only what lies within spheres about the atoms, which would miss much of it if it is s-like.", "No self-trapped electron was found. From the likeliest starting structure it spread too far to count as localised in both functionals, even when the forces that it exerts on the atoms were artificially increased. So the trapping energy is given as 0. A large polaron, wider than the cell, isn't ruled out.", "A starting distortion around a single atom was calculated for Ni, Mg and Na, and for no other element. A lower state may have been missed, since the starting structures covered one of the two sites of Na. The ions of Ni are kept low-spin, and the method hasn't been tested on them."]}, "run_times": {"this_property": ["Our DFT code, r²SCAN single point (44 atoms, 24 k-points): 22 s on 4 vCPUs (AMD EPYC).", "Our DFT code, r²SCAN DFPT Γ-point phonons, permittivity and Born charges with their ground state (44 atoms, 36 k-points, further k-points of its own for the field's response): 2.5 min on 16 vCPUs (AMD EPYC)."]}}